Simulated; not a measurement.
{"defect": "a dangling bond on Si, backed by three O", "passivant": "H", "place": "4.3 Å into the amorphous SiO₂ from interface 2, Si(110) under SiO₂", "stack": "SiO₂ on Si(110)", "series": ["one dangling bond's passivants (at H127, a dangling bond on Si, backed by three O) in a stack of SiO₂ on Si(110), by the passivant", "H on the dangling bonds in a stack of SiO₂ on Si(110)", "H, at the dangling bond that H127 leaves in a stack of SiO₂ on Si(110), and in stacks of the same bonding, by the channel's share of Ge"], "model": "The clean cell has 231 atoms and is 10.9 × 11.5 Å in the plane. It repeats 19 Å of Si and 12 Å of amorphous SiO₂, with no vacuum. In the plane the Si has r²SCAN's lattice constant (a = 5.444 Å). The film is one small, fully bonded network of about 2.3 g/cm³, which stands in for the glass. The channel's atoms with one, two and three bonds to O number 10, 1 and 0 at interface 1, and 10, 0 and 0 at interface 2. The cell is one of 48 networks that were annealed by switching bonds under a model of springs, with six H atoms on chosen sorts of site. The learned potential PET-MAD relaxed the lowest, and r²SCAN chose among eight for a low energy, a clean gap, a small field in the channel and a usual density. The cell was aged until 47 anneals and pushes with PET-MAD proposed nothing that r²SCAN put 0.01 eV lower. r²SCAN then relaxed its atoms and its period. A real interface has many local structures, and this is only one.", "method": "Plane-wave PAW DFT in our DFT code, with waves that fade out about a cutoff of 510 eV and end at 561, the one k-point (¼, ¼, ¼) and 0.01 eV of Gaussian smearing. The meta-GGA r²SCAN and the screened hybrid HSE06 each relaxed all the atoms, at a fixed lattice. The learned potential PET-MAD, which knows no charge, relaxed 22 starts of the bare defect and 13 with the passivant, and proposed their forms. Rough neutral single points, and then the relaxed states' orbitals, suggested which charges could be stable with the Fermi level between about -1.6 and 2.7 eV on HSE06's scale below. No charge past ±4 was tried, nor past ±2 in a cell that differs from the clean one only by an O atom or an added H. r²SCAN relaxed the likeliest forms, and any that were built by rule, with the charge +1, 0 or −1 when bare and 0 with the passivant. In each charge that the passivated one held, it also relaxed any new form among the lowest two that another learned potential found from those forms and 32 or more distortions. HSE06 relaxed the lowest of them, and further starts. Each charge's lowest state was then solved again with a free spin and a search for lower electronic states. A charge counts only if it stays at the defect, and its periodic images are removed by this study's own solution of Komsa and Pasquarello's model for layered dielectrics. The single points are only of the charges that HSE06 holds. So small a cell can't show a shallow level. A layer's band edges are calculated apart, in the same functional on a k-mesh, and lined up by the potential at its inner atoms. They are the bulk material's, and lack a thin layer's confinement, though a monolayer's are those of the lone sheet. A crystal's have r²SCAN's shift from spin–orbit coupling, which nothing else has, and a glass's lie in the tails of its bands. No energy has vibrations or temperature.", "known_errors": "Against 10 measured activation energies of H₂'s reaction with dangling bonds and of the H's loss, with zero-point terms, HSE06 was 0.35 eV off on average (16% of their size). That missed our marks, but beat predicting no change between like cases. The others' mean misses were: HISS 0.36 eV (17%), r²SCAN 0.39 eV (18%). At the Si and Ge of a channel, its barriers counted from H₂ in the gas were on average 0.33 eV too low (21%), and its energies to free an H atom 0.48 eV too high (18%). Some of the measured barriers count from H₂ dissolved in the oxide, which could move that first error by 0.1 eV (6%) either way. Those are all in Si, SiGe, SiC or SiO₂, and no other material's, passivant's or step's energy was checked. r²SCAN's anharmonic X–H stretches were on average 2.6% from 12 measured ones, some of them on free surfaces. That failed our check, as it did no better between like cases than predicting no change. Against 10 measured levels of dangling bonds at Si and SiC under SiO₂, HSE06 was 0.58 eV off on average (28% of the gap). That failed our check, as it did no better between like cases than predicting no change. On Si its +1/0 levels were on average 0.31 eV too low (28%), and its 0/−1 levels 0.13 eV too high (12%). On SiC those of a C adatom over a second-layer C, which may not be the measured centre, were 2.01 eV too high (62%). Against 46 measured levels of main-group defects in bulk crystals, placed in the middle of such stacks' channels, HSE06 gave a value for 43, and was 0.13 eV off on average (7% of the gap). That missed our marks, but beat predicting no change between like cases. Against 24 measured levels of transition metals placed likewise, HSE06 was 0.18 eV off on average (13% of the gap). That passed our check. Against 9 measured levels in insulators, which are less surely assigned, HSE06 gave a value for 7, and was 0.54 eV off on average (8% of the insulator's calculated gap), mostly too low. That missed our marks, but beat predicting no change between like cases. Against 36 measured valence offsets at insulators, HSE06 was 0.73 eV off on average (36% of their size), mostly too low. That missed our marks, but beat predicting no change between like cases. HSE06's isotropic hyperfine couplings were a median of 22% from 9 measured ones. That missed our marks, but beat predicting no change between like cases. This stack's HSE06 barrier for holes from Si into amorphous SiO₂, as a mean over its interfaces, is 0.91 eV (20%) under the median of 4 laboratories' measurements. This stack's HSE06 barrier for electrons from the valence edge of Si into amorphous SiO₂, as a mean over its interfaces, is 0.33 eV (8%) under the median of 2 laboratories' measurements. A 4×4 k-mesh moved r²SCAN's formation energies of seven defects by up to 0.03 eV (about 1%) in a stack on Si that is 12 Å wide, and a Si vacancy's by 0.18 eV (about 5%) in one of 11 Å. The search for forms had one round unless the method says two, and it can miss a lower one, above all in a glass. After one round, a harder search put some charge over 0.1 eV lower in r²SCAN in 18 of 70 random defects, by 0.55 eV on average (19% of those formation energies) and up to 1.3. After two, a third round did so in 8 of 50 others, by 0.47 eV on average (23% of those formation energies) and up to 1.0. A state with fewer than two unpaired electrons had our DFT code's light search for lower electronic states, and its standard one lowered none of 180 such states. In 139 defects, VASP's r²SCAN levels on the same structures differed by 0.02 eV on average (0.8% of the first layer's HSE06 gap). In 73 cases drawn at random, a wider search from another seed found a passivated form over 0.1 eV lower in r²SCAN for 21, by up to 3.44 eV (74% of its binding energy). In 69 cases, VASP's r²SCAN binding energy on the same structures differed by 0.03 eV on average (0.5%).", "notes": ["The passivated site is the clean stack's own, which was built round this H.", "In each charge the search preferred forms in which the passivant stays as a cap on that atom. One with other bonds can be lower.", "The lone interstitial: In HSE06's charge +1 it brings the new bond O211–H232.", "Bare: The defect may have further levels in its own layer's wider gap, since a charge whose orbital lies in the bands of Si can't be kept on it here.", "Bare: At a level outside the gap of Si, one of the two charges would in time give its carrier to those bands. It stays at the defect here, since this thin cell's gap is wider or its own atoms hold it.", "With the passivant: No other charge was run, as no form had an orbital at the defect that could take one in that range. This cell can't show a shallow level.", "With the passivant: The defect may have further levels in its own layer's wider gap, since a charge whose orbital lies in the bands of Si can't be kept on it here.", "Bare: In a separate study of the same states, a cell of twice the area moved HSE06's level +1/0 by -0.12 eV (10% of the gap). So the levels aren't converged to better than that."], "conventions": "Edges, levels and orbitals count from each functional's own valence edge of Si, where that layer comes nearest to the bare defect, though a lone interstitial inside that layer counts from the edge at its own place. A built-in field makes that edge vary with depth, which moves any energy that changes the charge. A binding energy is what it takes to remove the passivant, and a reaction energy is negative where passivation gives energy off. An energy at an edge or at mid-gap has the Fermi level there in Si, and each defect in its lowest held charge. Atoms keep their numbers in the clean stack, added ones follow those, and z runs across the layers. Each near atom is at its periodic image nearest the defect, so a bond may cross the cell's edge. An IAO charge is an atom's charge in our DFT code's intrinsic atomic orbitals.", "band_edges_eV": {"HSE06": {"Si": {"valence": 0.0, "conduction": 1.13}, "amorphous SiO₂": {"valence": -3.59, "conduction": 3.88}}, "HISS": {"Si": {"valence": 0.0, "conduction": 1.41}, "amorphous SiO₂": {"valence": -4.09, "conduction": 4.46}}, "TASK": {"Si": {"valence": 0.0, "conduction": 1.0}, "amorphous SiO₂": {"valence": -3.37, "conduction": 5.13}}, "r²SCAN": {"Si": {"valence": 0.0, "conduction": 0.76}, "amorphous SiO₂": {"valence": -3.01, "conduction": 3.35}}, "G₀W₀ from HSE06, in the bulk crystal, on HSE06's scale, with no like correction to the defect's levels": {"known_error": "G₀W₀'s edges aren't shown to be better than the hybrids'. It has no vertex terms or vibrations, its gap of Si is 1.41 eV, or 26% over the 1.12 measured at room temperature, and a start from r²SCAN made seven crystals' gaps 6 to 15% narrower.", "Si": {"valence": -0.55, "conduction": 0.86}}}, "binding_energy_eV": {"against a free H atom": {"with both in charge 0": {"HSE06": 4.25, "HISS": 4.32, "r²SCAN": 4.25}, "at the valence edge": {"HSE06": 3.4, "HISS": 3.24, "r²SCAN": 3.71}, "at mid-gap": {"HSE06": 3.96, "HISS": 3.94, "r²SCAN": 4.09}, "at the conduction edge": {"HSE06": 4.25, "HISS": 4.32, "r²SCAN": 4.25}}, "against interstitial H, as found at one place 5.2 Å into the amorphous SiO₂": {"at the valence edge, where HSE06 gives that the charge +1": {"HSE06": 1.88, "r²SCAN": 2.44}, "at mid-gap, where HSE06 gives that the charge +1": {"HSE06": 3.01, "r²SCAN": 3.2}, "at the conduction edge, where HSE06 gives that the charge +1": {"HSE06": 3.85, "r²SCAN": 3.74}}}, "reaction_energy_at_mid-gap_eV": {"exchanging atoms with H₂ molecules": {"HSE06": -1.7, "HISS": -1.68, "r²SCAN": -1.76}}, "effect on the gap of Si": {"bare, it has a deep level in the gap; with the passivant, it is neutral across the gap": ["HSE06", "HISS", "r²SCAN"]}, "lowest_held_charges_as_the_Fermi_level_rises_through_that_gap": {"bare": {"HSE06": ["+1", "0"], "HISS": ["+1", "0"], "TASK": ["0"], "r²SCAN": ["+1", "0"]}, "passivated": {"HSE06": ["0"], "HISS": ["0"], "r²SCAN": ["0"]}}, "charge_transition_levels_eV": {"bare": {"0/−1": {"HSE06": 2.01, "HISS": 2.4, "TASK": 2.06}}, "passivated": "No deep level was found."}, "agreement_of_the_functionals": {"spread_of_the_binding_energy_at_mid-gap": "0.15 eV, or 4% of HSE06's binding energy", "all_give_the_reaction_with_the_elements_one_sign": true, "all_give_one_effect_on_the_gap": true}, "bare_at_mid-gap_in_HSE06": [{"charge": "+1", "net_spin_moment_mu_B": 0, "atoms": [{"atom": "Si126", "bonds_angstrom": {"O208": 1.567, "O204": 1.585, "O172": 1.592, "O168": 1.815}, "bond_angles_degrees": [102.0, 105.3, 109.4, 112.0, 113.8, 114.4], "iao_charge": 1.84, "iao_charge_in_the_clean_stack": 1.58}], "new_bonds_angstrom": {"Si126–O168": 1.81}, "largest_move_of_a_host_atom_angstrom": {"within 5 Å": 1.83, "beyond": 0.72}, "included_correction_for_periodic_images_eV": 0.11}], "passivated_in_HSE06": [{"charge": "0", "net_spin_moment_mu_B": 0, "atoms": [{"atom": "Si126", "bonds_angstrom": {"H127": 1.462, "O208": 1.598, "O172": 1.614, "O204": 1.63}, "bond_angles_degrees": [107.2, 107.7, 109.7, 110.1, 110.3, 111.7], "iao_charge": 1.58, "iao_charge_in_the_clean_stack": 1.58}, {"atom": "H127", "bonds_angstrom": {"Si126": 1.462}, "iao_charge": -0.17, "iao_charge_in_the_clean_stack": -0.17}], "distances_across_the_defect_angstrom": {"Si126–H127": 1.46}, "largest_move_of_a_host_atom_angstrom": {"within 5 Å": 0.0, "beyond": 0.0}, "included_correction_for_periodic_images_eV": 0.0, "near_atoms_angstrom": {"Si126": [0.05, -0.68, 0.25], "H127": [-0.05, 0.68, -0.25], "O208": [-1.4, -1.31, 0.44], "O172": [0.77, -0.7, 1.69], "O204": [0.87, -1.64, -0.78], "O194": [0.28, -0.42, -2.97], "Si139": [0.5, -1.87, -2.33], "O164": [1.41, 2.78, 0.91], "Si143": [2.21, -0.77, 2.37], "Si147": [-2.65, -2.3, 0.54], "O212": [3.15, 0.45, 1.85], "O210": [-0.9, -2.66, -2.49], "O218": [-0.79, 2.82, 2.36], "O206": [-1.4, 3.25, -1.71], "O190": [2.28, 1.24, -2.96], "Si132": [0.96, 0.8, -3.74], "Si145": [0.73, 3.34, 2.28], "O199": [2.97, -2.15, 2.0], "O180": [-0.13, 1.98, -3.74]}}], "hydrogen's_vibrations_in_r²SCAN": {"charge": "0", "stretches_with_only_that_bond's_atoms_moving_per_cm": [{"bond": "Si126–H127", "length_angstrom": 1.462, "with_H": {"harmonic": 2335, "anharmonic_fundamental": 2272}, "with_D": {"harmonic": 1680, "anharmonic_fundamental": 1647}}], "harmonic_modes_of_its_H_with_all_other_atoms_held_per_cm": [823, 846, 2298], "their_zero_point_energy_eV": {"H": 0.246, "D": 0.174}}, "run_times": ["r²SCAN relaxation in our DFT code, 38 runs (230 to 232 atoms): 43 to 526 s each on 16 vCPUs (AMD EPYC, Intel Xeon).", "search of the defect's forms with the learned potential PET-MAD, 4 runs (230 to 232 atoms): 220 to 718 s each on 16 vCPUs (AMD EPYC, Intel Xeon).", "r²SCAN single point with a search for lower states in our DFT code, 9 runs (230 to 232 atoms): 77 to 881 s each on 16 vCPUs (AMD EPYC, Intel Xeon).", "r²SCAN rough single points on the proposed forms in our DFT code, 12 runs (230 to 232 atoms): 18 to 149 s each on 16 vCPUs (AMD EPYC, Intel Xeon).", "HSE06 relaxation in our DFT code, 5 runs (231 to 232 atoms): 216 to 452 s each on 16 vCPUs (AMD EPYC, Intel Xeon).", "HSE06 single point with a search for lower states in our DFT code (231 atoms): 36 s on one H100.", "HSE06 relaxation in our DFT code, 2 runs (230 atoms): 18 to 32 s each on one H200.", "HSE06 relaxation in our DFT code, 2 runs (230 to 231 atoms): 14 to 23 s each on one H100.", "HSE06 single point with a search for lower states in our DFT code, 4 runs (230 to 231 atoms): 27 to 85 s each on one H200.", "HISS single point with a search for lower states in our DFT code, 3 runs (230 atoms): 47 to 67 s each on one H200.", "HISS single point with a search for lower states in our DFT code, 2 runs (231 atoms): 44 to 59 s each on one H100.", "TASK single point with a search for lower states in our DFT code, 4 runs (230 to 231 atoms): 84 to 429 s each on 16 vCPUs (AMD EPYC).", "relaxations with a learned potential, and not DFT, 7 runs (231 to 232 atoms): 5 to 16 s each on one shared H100.", "r²SCAN displacements of hydrogen in our DFT code (231 atoms): 246 s on 16 vCPUs (AMD EPYC).", "HSE06 single point with a search for lower states in our DFT code, 3 runs (232 atoms): 389 to 845 s each on 32 vCPUs (AMD EPYC, Intel Xeon)."]}